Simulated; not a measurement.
{"formula": "P4O10", "space_group": "R3c", "property": "relaxed structure and ground state", "method": {"name": "optB86b-vdW", "program": "VASP 6.6.1", "in_general": "The crystal is relaxed with density functional theory in VASP, a plane-wave PAW code, using optB86b-vdW, a nonlocal van der Waals functional, with spin. DFT starts from a learned potential's guess (PET-MAD or PET-OMat) where that lies near the starting structure, and from the starting structure too where the guess goes far. A few collinear magnetic orders are tried wherever a moment survives, and the relaxation keeps the starting symmetry unless such an order lowers it. All this is at 0 K, for perfectly ordered crystals, without zero-point energy, spin–orbit coupling or a Hubbard U. VASP gives the energies, forces and stresses, and our own optimiser moves the atoms and the cell, with the stress corrected for the finite cutoff."}, "notes": ["Its formula, as written here, counts as 2 formula units."], "values": {"volume_Å3_per_atom": 14.08, "density_g_per_cm3": 2.39, "formation_energy_eV_per_atom": -1.989, "band_gap_eV": 5.53, "least_direct_gap_eV": 5.56, "magnetic_order": "none"}, "structure": {"cell": {"a": 10.04, "c": 13.551}, "sites": [["P", "6a", 0, 0, 0], ["P", "18b", 0.0045, 0.1647, 0.1707], ["O", "6a", 0, 0, 0.393], ["O", "18b", 0.0065, 0.1481, 0.0521], ["O", "18b", 0.008, 0.3026, 0.2065], ["O", "18b", 0.147, 0.0042, 0.7037]], "relaxed_in": "optB86b-vdW", "starting_structure": "a measured one from the Crystallography Open Database", "before_relaxation": {"space_group": "R3c", "cell": {"a": 10.229, "c": 13.526}, "sites": [["P", "6a", 0, 0, 0], ["P", "18b", 0.0152, 0.1641, 0.1688], ["O", "6a", 0, 0, 0.3883], ["O", "18b", 0.0169, 0.1468, 0.0515], ["O", "18b", 0.0275, 0.2974, 0.207], ["O", "18b", 0.1417, 0.0169, 0.7004]]}}, "measured": ["Measured at an unlisted temperature: a = 10.229 Å and c = 13.526 Å (Cruickshank, Acta Crystallographica 17, 677, 1964; COD 2310555). The relaxed volume is 3.5% smaller. In the measured cell, the relaxed fractional coordinates put every atom within 0.24 Å of its measured place. One P atom's 4 nearest O in the measured crystal lie at a mean of 1.53 Å, and in the relaxed one the same atoms lie at a mean of 1.57 Å. Either the calculation or the measurement may be at fault, since published coordinates are often much less sure than the cell."], "notes_on_the_results": {"notes": ["Relaxed P₄O₁₀ (its formula unit is taken as P₂O₅): space group R3c, 28 atoms in the primitive cell, 14.08 Å³ per atom, 2.39 g/cm³", "Neighbours: P1 has 4 O (1 at 1.45 and 3 at 1.62 Å). P2 has 4 O (1 at 1.45, 1 at 1.61 and 2 at 1.62 Å). O1 has 1 P at 1.45 Å. O2 has 2 P at 1.62 Å (122° apart). O3 has 1 P at 1.45 Å. O4 has 2 P at 1.61 and 1.62 Å (122° apart).", "The strongest bonds, judged by their lengths, form separate P₄O₁₀ groups, and the shortest contact between those is O–O at 2.95 Å.", "DFT ends in this structure both from the starting structure and from a learned potential's guess.", "Formation energy: −1.989 eV per atom, from black P (space group Cmce; measured enthalpies usually start from red P or else from white P, which lies higher) and O₂ molecules.", "Magnetism: no moments survive from a start with parallel spins.", "Band gap (optB86b-vdW): 5.53 eV, indirect, from a point near k = (0.33, 0.33, 0) to Γ. The least direct gap is 5.56 eV, at Γ. Here k is in the reciprocal axes of the conventional cell."]}, "run_times": {"this_calculation": ["VASP, optB86b-vdW single point, 2 runs (28 atoms, 3×3×3 k-mesh, spin-polarised, light settings): 57 to 60 s each on 32 vCPUs (Intel Xeon).", "The learned potential PET-OMat, finite-difference Hessian to precondition DFT's relaxation, 3 runs (28 atoms): 9 to 13 s each on 4 vCPUs (Intel Xeon), summing to 31 s.", "VASP, optB86b-vdW relaxation, 3 runs (28 atoms): from 2.5 min (54 k-points, 3 steps) to 6.4 min (3×3×3 k-mesh, 10 steps) on 32 vCPUs (Intel Xeon), summing to 15 min.", "VASP, optB86b-vdW single point with band energies (28 atoms, 3×3×3 k-mesh, bands at 38 k-points): 1.7 min on 32 vCPUs (Intel Xeon).", "Together these used 9.7 vCPU-hours."]}}